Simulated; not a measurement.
{"material": "P6/mmm YSi₂(10-10) on P6₃/mmc TaS₂(0001)", "family": "joints between two conductors", "design": {"substrate": "TaS2", "film": "YSi2 P6/mmm", "fit": 1}, "method": "One abrupt interface between two stoichiometric slabs in vacuum, at 0 K, with the film strained to the substrate. Indices are on the axes of each space group's standard setting. Each crystal was relaxed beforehand in r²SCAN+rVV10 in VASP. The learned potential PET-MAD ranked its faces and endings, and with D3 chose the arrangement, and but for magnetic metals and some other magnets set the film's thinning and inner displacements and each slab's far face, which DFT holds as they are. r²SCAN+rVV10 in our DFT code (PAW, 480 eV, dipole correction) relaxed up to 6 Å on each side of the interface, and the same atoms of each slab alone, for up to three pairs of endings. The values are those of the pair with the highest work of separation less the cost of its two cuts, which is the potential's less what the bare slabs gain in DFT.", "check_against_measurements": {"summary": "The works were compared with published values for 30 pairs. The 6 pairs of solid elements, whose values rest on estimated surface energies, were 0.27 J/m² off (root mean square), but the 24 of a metal on a carbide, nitride or boride, mostly measured as liquid drops and then raised by 28% (the median by which the solid metals' calculated surface energies exceed their liquids' measured surface tensions), were 1.3 J/m² too high on average, and their differences hardly beat predicting none (1.15 against 1.26 J/m²). The work functions of 41 faces, nearly all of elements, were 0.31 eV off, and 0.11 eV too low on average. Works between other compounds, and the distance, are unchecked. About a fifth of the library was added after this comparison: most of its magnets, ordered alloys and semimetals, every crystal of over 24 atoms, and those with Pr, Nd or a noble gas.", "properties": {"work of separation": {"bar": "missed, with an error in a change of 1.18 J/m², against a bar of 0.45 and 1.44 for predicting no change", "least_change_taken_as_resolved": "1.45 J/m²"}, "contact potential": {"bar": "missed, with an error in a change of 0.41 eV, against a bar of 0.30 and 0.82 for predicting no change", "least_change_taken_as_resolved": "0.45 eV"}}}, "warnings": ["Nothing tests how far the two crystals would react in time, or whether this interface could be grown. Other faces, endings or oxygen contents can give very different values."], "substrate": {"formula": "TaS2", "space_group": "P6_3/mmc", "lattice_lengths_A": [3.322, 3.322, 12.152], "face": "(0001)", "cells_in_the_ending": 1, "outer_planes_before_relaxing": "S, Ta at 1.6 Å", "on_the_relaxed_bare_face": "each element's outermost atom lies at a depth of 0.0 Å for S and 1.6 Å for Ta", "bare_work_function_eV": 6.13}, "film": {"formula": "YSi2", "space_group": "P6/mmm", "lattice_lengths_A": [4.067, 4.067, 3.975], "face": "(10-10)", "cells_in_the_ending": 1, "outer_planes_before_relaxing": "Si, Y at 1.2 Å, Si at 2.3 Å", "on_the_relaxed_bare_face": "each element's outermost atom lies at a depth of 0.0 Å for Si and 1.1 Å for Y", "note": "The lattice lengths are the unstrained crystal's, and the bare levels the strained film's.", "bare_work_function_eV": 4.58}, "fit": "3 cells of YSi₂(10-10) on 5 of TaS₂(0001), with [1-213] along [1-100], in 47.8 Å² and 66 atoms; the film is strained by +1.5% and −2.9% in the plane and +1.6% along its normal", "values": {"work_of_separation_J_per_m2": 0.78, "shortest_distance_across_A": 2.3, "contact_potential_eV": -1.56}, "standard_errors": {}, "definitions": {"work_of_separation_J_per_m2": "The energy to part the interface into two relaxed slabs, with the film still strained.", "shortest_distance_across_A": "The shortest distance between an atom of the substrate and one of the film.", "contact_potential_eV": "The film's work function less the substrate's, on the bare faces that join."}, "search": ["the learned potential PET-MAD, with D3's dispersion, relaxed 32 placings, and has a work of separation of 0.99 J/m² for this one", "TaS₂ ends, before relaxing and in one cell of its face, in S, Ta at 1.6 Å", "YSi₂ ends, before relaxing and in one cell of its face, in Si, Y at 1.2 Å, Si at 2.3 Å"], "other_endings": [], "bonding": "shortest distance across 2.30 Å (Si–S, the film's atom first); contacts within 1.17 times their covalent radii and 0.7 Å of both atoms' shortest: Si–S 6.3 per nm² at 2.30–2.43 Å, Y–S 4.2 per nm² at 3.06–3.07 Å", "structure": {"cell_A": [[0.0, 5.754, 0.0], [-8.305, -2.877, 0.0], [0.0, 0.0, 38.4]], "symbols": "S Ta S S Ta S S Ta S S Ta S S Ta S S Ta S S Ta S S Ta S S Ta S S Ta S Si Y Si Si Y Si Si Y Si Si Y Si Si Y Si Si Y Si Si Y Si Si Y Si Si Y Si Si Y Si Si Y Si Si Y Si", "substrate_atoms": 30, "positions_from_the_learned_potential_A": [[-6.65, 1.92, 7.04], [-6.65, 0.01, 8.6], [-6.65, 1.93, 10.14], [-5.0, 0.98, 13.09], [-6.62, 0.0, 14.65], [-4.95, 0.97, 16.25], [-3.33, 1.92, 7.04], [-3.32, 0.01, 8.6], [-3.32, 1.93, 10.14], [-1.66, 0.97, 13.08], [-3.35, 0.02, 14.61], [-1.66, 0.96, 16.09], [-4.99, -0.95, 7.04], [-4.99, 2.88, 8.6], [-4.98, -0.95, 10.14], [-3.34, 3.84, 13.09], [-5.01, 2.88, 14.65], [-3.33, 3.87, 16.15], [-0.01, 1.92, 7.04], [-0.0, 0.01, 8.6], [-0.0, 1.93, 10.14], [-6.63, -1.9, 13.1], [-8.27, -2.86, 14.61], [-6.67, -1.91, 16.25], [-1.67, 4.8, 7.04], [-1.66, 2.88, 8.6], [-1.66, 4.81, 10.14], [-8.28, 0.96, 13.09], [-1.66, 2.9, 14.61], [-8.29, 0.99, 16.15], [-0.29, 2.43, 31.36], [-0.29, 5.31, 30.27], [-3.06, -0.44, 29.08], [-1.67, 0.99, 27.85], [-1.67, 3.87, 26.63], [-1.67, 1.0, 25.53], [-0.29, 2.44, 24.31], [-0.29, 5.31, 23.19], [-3.09, -0.43, 21.99], [-1.66, 0.99, 20.77], [-1.67, 3.86, 19.69], [-1.67, 0.95, 18.42], [-5.83, 2.43, 31.36], [-5.83, -0.44, 30.27], [-0.29, 2.44, 29.08], [-7.21, 0.99, 27.85], [-7.21, -1.88, 26.63], [-7.21, 1.0, 25.53], [-5.82, 2.44, 24.31], [-5.82, -0.44, 23.2], [-0.25, 2.42, 21.99], [-7.18, 0.99, 20.71], [-7.15, -1.9, 19.32], [-7.33, 0.97, 18.36], [-3.06, -0.45, 31.36], [-3.06, 2.43, 30.27], [-5.83, 2.44, 29.08], [-4.44, 3.87, 27.85], [-4.44, 1.0, 26.63], [-4.44, 3.87, 25.53], [-3.06, -0.44, 24.31], [-3.06, 2.44, 23.18], [-5.83, 2.44, 21.96], [-4.45, 3.88, 20.71], [-4.49, 0.98, 19.32], [-4.31, 3.83, 18.36]], "relaxed_positions_A": [[-6.65, 1.92, 7.04], [-6.65, 0.01, 8.6], [-6.65, 1.93, 10.14], [-4.99, 0.98, 13.1], [-6.62, 0.02, 14.65], [-4.94, 0.98, 16.25], [-3.33, 1.92, 7.04], [-3.32, 0.01, 8.6], [-3.32, 1.93, 10.14], [-1.66, 0.96, 13.08], [-3.35, -0.0, 14.6], [-1.66, 0.95, 16.1], [-4.99, -0.95, 7.04], [-4.99, 2.88, 8.6], [-4.98, -0.95, 10.14], [-3.34, 3.82, 13.08], [-5.01, 2.89, 14.65], [-3.33, 3.86, 16.17], [-0.01, 1.92, 7.04], [-0.0, 0.01, 8.6], [-0.0, 1.93, 10.14], [-6.63, -1.89, 13.1], [-8.27, -2.88, 14.6], [-6.69, -1.89, 16.25], [-1.67, 4.8, 7.04], [-1.66, 2.88, 8.6], [-1.66, 4.81, 10.14], [-8.29, 0.95, 13.08], [-1.66, 2.91, 14.6], [-8.3, 0.98, 16.17], [-0.3, 2.39, 31.38], [-0.3, 5.28, 30.29], [-3.07, -0.47, 29.1], [-1.67, 0.96, 27.87], [-1.68, 3.84, 26.66], [-1.68, 0.96, 25.55], [-0.29, 2.4, 24.33], [-0.28, 5.29, 23.21], [-3.09, -0.44, 21.99], [-1.67, 0.98, 20.79], [-1.66, 3.86, 19.73], [-1.66, 0.97, 18.4], [-5.83, 2.39, 31.38], [-5.83, -0.48, 30.29], [-0.3, 2.4, 29.1], [-7.21, 0.96, 27.87], [-7.21, -1.91, 26.66], [-7.21, 0.96, 25.55], [-5.83, 2.4, 24.33], [-5.83, -0.47, 23.23], [-0.24, 2.4, 21.99], [-7.16, 0.97, 20.74], [-7.16, -1.89, 19.28], [-7.33, 0.99, 18.39], [-3.06, -0.48, 31.38], [-3.06, 2.4, 30.29], [-5.83, 2.4, 29.1], [-4.44, 3.84, 27.87], [-4.44, 0.96, 26.66], [-4.44, 3.84, 25.55], [-3.06, -0.47, 24.33], [-3.06, 2.41, 23.21], [-5.81, 2.42, 21.98], [-4.48, 3.88, 20.74], [-4.47, 0.99, 19.28], [-4.3, 3.85, 18.39]], "largest_force_eV_per_A": 0.022}, "run_times": ["structure search with the learned potential PET-MAD and D3 (66 atoms): 83 s on 16 vCPUs (AMD EPYC).", "r²SCAN+rVV10 relaxation of a slab in our DFT code, 3 runs (30 to 66 atoms): 34 to 66 s each on 16 vCPUs (AMD EPYC).", "r²SCAN+rVV10 single point of a slab in our DFT code, 3 runs (30 to 66 atoms): 25 to 50 s each on 16 vCPUs (AMD EPYC)."]}